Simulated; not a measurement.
{"formula": "La2Fe14B", "space_group": "P4_2/mnm", "property": "orbital make-up of the electronic states", "method": {"name": "r²SCAN, with Löwdin's projections of the states", "program": "our DFT code", "known_error": "In our tests on 61 crystals, our DFT code and VASP agreed within 0.05 eV on a centre and 1 point on a share nine times in ten, but another choice of orbitals often changes a share by 10 to 60% of itself, and typically moves a centre by 0.1 eV, or by 0.3 for an early metal's d and 0.7 for a metal's p."}, "notes": ["Our DFT code projects the states on free atoms' orbitals, made orthogonal by Löwdin's method, and our own script averages over energy, so counts and shares are approximate.", "A shell's centre is the mean energy of the middle 80% of its filled states, over all its element's atoms, and its marks are the means around their 10% and 90% points. Its count includes its share of the bonds, so a formally empty shell has one too.", "Energies are from the Fermi level, and states are counted down to −12 eV, or −17 for La 5d and B 2p. A shell may have gaps between its marks, so its centre is a mean and needn't be a level. Weight in a distant band can pull a mark far out, and the centre too.", "Densities of states are of both spins, and are converged to about 5%, except beside narrow peaks and in dips. Those at the Fermi level are averaged over about 0.1 eV, so beside a steep edge they take in its tail.", "The rest of the states lies in shells that aren't named, such as most elements' outer s, or in no orbital, as between the atoms. Most metals' empty p shells aren't projected on, so their neighbours' counts and shares take in part of that weight.", "The d shell of La is wide enough to take in part of the neighbours' states, so its weight in the filled states and at the Fermi level can be too high.", "The f shell of La is empty in the free atom, so its count is mixed in from other states, and its weight in the filled states and at the Fermi level depends much on the projection.", "The remaining notes are on the crystal's structure and ground state.", "r²SCAN puts the magnetic metals Cr, Fe and Co too low in energy beside many of their compounds, so one that has been made can seem unstable, most of all where that element is among its competing phases.", "r²SCAN can give a metal moments that are too large, or that the real one lacks, and can choose the wrong order."], "values": {"filled_shells": {"La 5d": {"electrons_per_atom": 2.6, "centre_eV": -2.18, "lower_mark_eV": -5.1, "upper_mark_eV": -0.5}, "La 4f": {"electrons_per_atom": 0.2, "centre_eV": -1.52, "lower_mark_eV": -3.8, "upper_mark_eV": -0.3}, "Fe 3d": {"electrons_per_atom": 6.7, "centre_eV": -2.45, "lower_mark_eV": -4.4, "upper_mark_eV": -0.8}, "B 2p": {"electrons_per_atom": 2.8, "centre_eV": -3.58, "lower_mark_eV": -5.8, "upper_mark_eV": -1.1}}, "states_at_the_fermi_level_per_eV_per_atom": 0.45, "mean_states_per_eV_per_atom_in_ranges_from_the_fermi_level": {"−1.5 to 0 eV": 1.29, "−0.3 to 0 eV": 0.62, "0 to 0.3 eV": 0.46, "0 to 1.5 eV": 0.76}, "shares_at_the_fermi_level_percent": {"Fe 3d": 60, "La 5d": 9, "B 2p": 4, "La 4f": 2, "the rest": 25}, "states_at_the_fermi_level_per_eV_per_atom_of_its_element": {"La 5d": 0.34, "La 4f": 0.062, "Fe 3d": 0.33, "B 2p": 0.31}}, "structure": {"cell": {"a": 8.796, "c": 12.365}, "sites": [["La", "4f", 0.1385, 0.1385, 0], ["La", "4g", 0.2689, 0.7311, 0], ["Fe", "4c", 0, 0.5, 0], ["Fe", "4e", 0, 0, 0.3844], ["Fe", "8j", 0.1821, 0.1821, 0.2543], ["Fe", "8j", 0.4001, 0.4001, 0.2902], ["Fe", "16k", 0.0365, 0.6377, 0.1774], ["Fe", "16k", 0.068, 0.7258, 0.3709], ["B", "4f", 0.3777, 0.3777, 0]], "relaxed_in": "r²SCAN", "starting_structure": "a calculated one from the Materials Project"}, "ground_state": {"method": "r²SCAN", "program": "our DFT code", "energy_above_hull_meV_per_atom": 39, "magnetic_order": "ferromagnetic"}, "notes_on_the_results": {"notes": ["Within 1.5 eV of the Fermi level the density of states, per eV and atom and averaged over about 0.1 eV, is highest (1.96) at −1.25 eV. Within 1.5 eV of the Fermi level it is lowest (0.36) at +0.35 eV."]}, "run_times": {"this_property": ["Our DFT code, r²SCAN single point with density of states (68 atoms, 48 k-points, 384-point k-mesh for the density of states, spin-polarised): 34 min on 16 vCPUs (Intel Xeon)."]}}